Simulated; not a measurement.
{"formula": "V5Al", "space_group": "Cmmm", "property": "magnetic moments under pressure", "method": {"name": "r²SCAN, from cells of slightly less and more volume with the shape and atoms relaxed, at 0 K", "program": "dft", "known_error": "In our tests of r²SCAN on three strongly magnetic metals, the net moment's fall with pressure was within 12% of the measured one in two of them, but three times too small in YFe₂, and in 29 crystals whose d ln m/d ln V was 1 or more, another meta-GGA found no magnetic order in half, and typically differed by a factor of two in the rest."}, "notes": ["r²SCAN can give V, Cr or Mn moments that are too large, or that the real metal lacks, and may then make it far too soft. In one test, on ten metals in which a third or more of the atoms were of those elements and had at least 1 μB, three bulk moduli were 24 to 43% below the measured ones, and the rest within 18%.", "The remaining notes are on the crystal's structure and ground state.", "r²SCAN's large moments on V made several metals' volumes over 5% too large in our tests."], "caution": "The crystal's structure or ground state is in some doubt; see the notes after the results.", "values": {"log_moment_slope_with_log_volume": 3.05, "hydrostatic_bulk_modulus_GPa": 144}, "structure": {"cell": {"a": 4.317, "b": 12.662, "c": 3.062}, "sites": [["V", "2a", 0, 0, 0], ["V", "4i", 0, 0.3234, 0], ["V", "4j", 0, 0.1627, 0.5], ["Al", "2c", 0.5, 0, 0.5]], "relaxed_in": "r²SCAN", "starting_structure": "a calculated one from the Open Quantum Materials Database"}, "ground_state": {"method": "r²SCAN", "program": "dft", "energy_above_hull_meV_per_atom": 32, "magnetic_order": "antiferromagnetic"}, "notes_on_the_results": {"notes": ["With 2% less and more volume (steps of 0.02 in ln V), and the shape and atoms relaxed, in the same magnetic order, the pressure changes by +2.98 and −2.78 GPa, which is a bulk modulus of 144 GPa. Each 1% of volume changes a by 0.32%, b by 0.39% and c by 0.29%.", "The integral of the spin density's size, which is 0.96 μB per atom, changes by −6.38% when squeezed and by +5.81% when stretched, so d ln m/d ln V is 3.05.", "The remaining notes are on the crystal's structure and ground state.", "Only some starts reach its moments, and DFT often gives such a metal moments that the real one lacks, so this one's may not be real."]}, "run_times": {"this_property": ["r²SCAN relaxation in a fixed cell, 8 runs (12 atoms, 540 k-points, spin-polarised): from 24 s (1 step) to 51 s (4 steps) on 16 vCPUs (AMD EPYC), summing to 5.0 min."]}}